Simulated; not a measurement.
{"formula": "Ni6CuSb", "space_group": "P-6m2", "property": "plasma frequency and Fermi velocity", "method": {"name": "r²SCAN", "program": "The DFT code and BoltzTraP2 26.3.1", "known_error": "In our tests on 28 metals, its plasma frequencies missed the measured ones by 13% in the median and were mostly too high, most of all in the magnets Fe and FeSn, at 1.7 and 2.6 times the measured."}, "notes": ["BoltzTraP2 interpolated the bands from 3352 irreducible k-points. The sums over the Fermi surface are at 300 K, without spin–orbit coupling, averaged over magnetic domains. The plasma frequency is Drude's, unscreened. All electrons are taken to have one mean free path λ, which isn't calculated. Correlations that make electrons heavier are left out.", "These are the figures of the magnetic order that is given, and can change much with that order."], "caution": "The crystal's structure or ground state is in some doubt; see the notes after the results.", "values": {"plasma_frequency_eV": 2.34, "rms_fermi_velocity_1e5_m_per_s": 1.78, "resistivity_times_mean_free_path_1e-16_ohm_m2": 18.2, "lowest_plasma_frequency_eV": 2.02, "highest_plasma_frequency_eV": 2.87, "resistivity_times_mean_free_path_along_best_axis_1e-16_ohm_m2": 12.0, "resistivity_times_mean_free_path_along_worst_axis_1e-16_ohm_m2": 24.7}, "structure": {"cell": {"a": 5.125, "c": 4.107}, "sites": [["Ni", "3j", 0.5082, 0.4918, 0], ["Ni", "3k", 0.8332, 0.1668, 0.5], ["Cu", "1a", 0, 0, 0], ["Sb", "1d", "1/3", "2/3", 0.5]], "relaxed_in": "r²SCAN", "starting_structure": "a calculated one from the Alexandria database"}, "ground_state": {"method": "r²SCAN", "program": "dft", "energy_above_hull_meV_per_atom": 64, "magnetic_order": "antiferromagnetic", "kind_of_order_is_decided_in_this_method": false}, "notes_on_the_results": {"notes": ["The plasma frequency is 2.02 eV in the ab plane and 2.87 along c, with a root mean square of 2.34. On their own k-mesh, these sums have 0.77 states per eV and atom at the Fermi level.", "The resistivity times λ is 24.7 × 10⁻¹⁶ Ω m² in the ab plane and 12.0 along c, with a harmonic mean of 18.2.", "The remaining notes are on the crystal's structure and ground state.", "The magnetic order is undecided, since the lowest states are too close to rank with confidence. DFT often gives a metal weak moments that the real one lacks, so this one's may not be real.", "In its magnetic order, a distortion strains the crystal by up to 0.3% and shifts atoms by up to 0.01 Å, which is averaged out in the structure that is given."]}, "run_times": {"this_property": ["r²SCAN single point with band energies, 29 runs (16 atoms, 600 k-points, spin-polarised): from 71 s (bands at 80 k-points) to 2.2 min (bands at 280 k-points) on 16 vCPUs (AMD EPYC), summing to 48 min.", "BoltzTraP2, band interpolation and Boltzmann transport, 4 runs (16 atoms, 28 bands): from 6 s (80 irreducible k-points) to 14 s (1,260 irreducible k-points) on 4 vCPUs (Intel Xeon), summing to 35 s.", "BoltzTraP2, band interpolation and Boltzmann transport (16 atoms, 28 bands, 3,352 irreducible k-points): 42 s on 32 vCPUs (Intel Xeon).", "Together these used 13 vCPU-hours."]}}